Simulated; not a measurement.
{"formula": "KH2PO3S", "space_group": "Cm", "property": "electric field gradients and quadrupole couplings", "method": {"name": "r²SCAN", "program": "dft", "known_error": "In our tests on 74 crystals, 83 quadrupole couplings of various elements lay typically 10% from the measured ones, and within 25% four times in five, though small ones can be far off."}, "notes": ["The gradients are for atoms at rest. Vzz is the tensor's principal value of largest size. A coupling is the size of eQVzz/h, for the isotope's tabulated quadrupole moment Q (Stone, IAEA, INDC(NDS)-0833, 2021). A site's number counts its element's sites in the structure's order.", "Our tests had no ²H. Where water or a CH₃, NH₃ or NH₄ group turns, a measured coupling is an average, and can be far smaller.", "The remaining notes are on the crystal's structure and ground state.", "The gap in r²SCAN is typically 20 to 30% too narrow, by our tests."], "caution": "Some of these results are doubtful; see the notes after them.", "values": {"sites": {"K": {"Vzz_1e21_V_per_m2": 1.33, "asymmetry": 0.64, "Vzz_axis": "at 69° to its shortest bond (to O)", "isotope": "39K", "quadrupole_coupling_size_MHz": 1.94, "highest_NQR_line_MHz": 1.03}, "H": {"Vzz_1e21_V_per_m2": 2.21, "asymmetry": 0.11, "isotope": "2H", "quadrupole_coupling_size_MHz": 0.153, "highest_NQR_line_MHz": 0.119}, "P": {"Vzz_1e21_V_per_m2": -3.6, "asymmetry": 0.48}, "O1": {"Vzz_1e21_V_per_m2": 8.64, "asymmetry": 0.34, "isotope": "17O", "quadrupole_coupling_size_MHz": 5.35, "highest_NQR_line_MHz": 1.57}, "O2": {"Vzz_1e21_V_per_m2": 11.1, "asymmetry": 0.81, "isotope": "17O", "quadrupole_coupling_size_MHz": 6.89, "highest_NQR_line_MHz": 1.88}, "S": {"Vzz_1e21_V_per_m2": 17.9, "asymmetry": 0.04, "isotope": "33S", "quadrupole_coupling_size_MHz": 30.1, "highest_NQR_line_MHz": 15.1}}}, "structure": {"cell": {"a": 6.51, "b": 6.311, "c": 5.925, "beta": 109.51}, "sites": [["K", "2a", 0, 0, 0], ["H", "4b", 0.1734, 0.1906, 0.5808], ["P", "2a", 0.5003, 0, 0.5001], ["O", "2a", 0.2612, 0, 0.4854], ["O", "4b", 0.1133, 0.305, 0.6627], ["S", "2a", 0.5461, 0, 0.1871]], "relaxed_in": "r²SCAN", "starting_structure": "a measured one from the Crystallography Open Database"}, "ground_state": {"method": "r²SCAN", "program": "dft", "energy_above_hull_meV_per_atom": 0, "magnetic_order": "none"}, "notes_on_the_results": {"notes": ["Where the asymmetry is near 1, Vzz's sign and axis say little."]}, "run_times": {"this_property": ["r²SCAN single point with electric field gradients (8 atoms, 360 k-points): 10 s on 4 vCPUs (AMD EPYC)."]}}